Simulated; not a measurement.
{"material": "amorphous La₀.₉Y₀.₁O₁.₀₉N₀.₂₇ on 4H-SiC", "family": "amorphous insulators on GaN and silicon carbide", "design": {"channel": "4H-SiC", "host": "La", "guest": "Y", "share": 0.1, "nitrogen": 0.2}, "what": "one periodic stack of amorphous La₀.₉Y₀.₁O₁.₀₉N₀.₂₇ and 4H-SiC(0001), with two interfaces", "formula": "La35Y4C120H24N13O51Si120", "method": "Quenched from the melt with the learned potential PET-MAD, and partly relaxed in r²SCAN with the channel's inner planes held. The barriers use this stack's line-up, HSE06 edges for the channel, and dielectric-dependent PBE0 edges for the vibrating glass. The channel is two mirrored halves, whose backs are capped with hydrogen and face each other across a gap.", "check_against_measurements": {"summary": "Barriers for holes were compared with 18 photoemission values from three groups, mostly of simple oxides on GaN. A change of insulator within one group's values was 0.63 eV off, against 1.03 eV for predicting no change, but among the metal oxides alone it was hardly better than predicting no change. Barriers for electrons failed the same check (1.6 eV off, no better than no change), and oxynitrides, the interface's own dipole and the other properties are unchecked.", "properties": {"barrier for holes": {"bar": "missed, with an error in a change of 0.63 eV, where 0.5 was allowed and predicting no change gives 1.03", "least_change_taken_as_resolved": "0.65 eV"}}, "failed": {"barrier for electrons": "an error in a change of 1.63 eV, against a bar of 0.50 and 1.60 for predicting no change"}}, "known_limit": "Against 12 measured cases on GaN and SiC, ten of this method's conduction edges were within about 0.8 eV, as often high as low. MgO's was about 3 eV too low, and that of an oxide of Al and Ti 1.5 eV too high. So a change in the barrier for electrons between insulators was no better than predicting none.", "caveats": ["By our own rule, a cell is partly crystallised if its cations' strongest Bragg peak is over half a perfect crystal's. Glassy ones have 0.15 to 0.4 of it, and some lie between.", "The hybrid's gaps of these glasses can miss those of real films by about 2 eV either way. Silica's is 9.9 eV against a measured 8.9 (Afanas'ev and Stesmans, 2000), and MgO's barriers on GaN are 2.3 eV for holes and 0.1 for electrons, against a measured 1.2 and 2.8 (Supardan and colleagues, 2019)."], "quench_ps": 13.8, "partly_crystallised": false, "strongest_bragg_peak_of_the_cations": 0.313, "barriers_ev": {"electrons": -0.249, "holes": 0.45}, "r2scan_gap_at_one_k_point_ev": 1.439, "largest_force_left_ev_angstrom": 0.277, "structure_from_learned_potential": {"lattice_angstrom": [[9.228, 5.328, 0.0], [-9.228, 5.328, 0.0], [0.0, 0.0, 48.803]], "sites_fractional": [["Si", 0.9991, 0.5017, 0.5629], ["Si", 0.1746, 0.835, 0.5637], ["Si", 0.0059, 0.9966, 0.5647], ["Si", 0.1631, 0.332, 0.5613], ["Si", 0.3333, 0.6633, 0.5633], ["Si", 0.3373, 0.1656, 0.5541], ["Si", 0.4905, 0.4881, 0.5598], ["Si", 0.6679, 0.8344, 0.5636], ["Si", 0.506, 0.004, 0.5628], ["Si", 0.666, 0.3331, 0.5613], ["Si", 0.8259, 0.6621, 0.5623], ["Si", 0.8326, 0.1676, 0.5618], ["C", 0.1687, 0.6661, 0.5496], ["C", 0.3374, 0.9982, 0.548], ["C", 0.1672, 0.1659, 0.5486], ["C", 0.3295, 0.4977, 0.5482], ["C", 0.5004, 0.8332, 0.5502], ["C", 0.5029, 0.3323, 0.546], ["C", 0.66, 0.6632, 0.5494], ["C", 0.8369, 0.9995, 0.5502], ["C", 0.6676, 0.1674, 0.5482], ["C", 0.8326, 0.4998, 0.5489], ["C", 0.0005, 0.8294, 0.5502], ["C", 0.9986, 0.3341, 0.5488], ["Si", 0.1668, 0.6665, 0.5108], ["Si", 0.334, 0.999, 0.5094], ["Si", 0.1658, 0.1661, 0.5096], ["Si", 0.3323, 0.5003, 0.5099], ["Si", 0.5001, 0.8333, 0.5109], ["Si", 0.5011, 0.3335, 0.5083], ["Si", 0.6656, 0.6667, 0.5104], ["Si", 0.834, 0.9994, 0.511], ["Si", 0.6669, 0.1666, 0.51], ["Si", 0.8338, 0.5003, 0.5103], ["Si", 0.9998, 0.8323, 0.5111], ["Si", 0.9996, 0.3339, 0.5102], ["C", 0.1667, 0.5, 0.4971], ["C", 0.3333, 0.8333, 0.4971], ["C", 0.1667, 1.0, 0.4971], ["C", 0.3333, 0.3333, 0.4971], ["C", 0.5, 0.6667, 0.4971], ["C", 0.5, 0.1667, 0.4971], ["C", 0.6667, 0.5, 0.4971], ["C", 0.8333, 0.8333, 0.4971], ["C", 0.6667, 1.0, 0.4971], ["C", 0.8333, 0.3333, 0.4971], ["C", 0.0, 0.6667, 0.4971], ["C", 0.0, 0.1667, 0.4971], ["Si", 0.1667, 0.5, 0.4583], ["Si", 0.3333, 0.8333, 0.4583], ["Si", 0.1667, 1.0, 0.4583], ["Si", 0.3333, 0.3333, 0.4583], ["Si", 0.5, 0.6667, 0.4583], ["Si", 0.5, 0.1667, 0.4583], ["Si", 0.6667, 0.5, 0.4583], ["Si", 0.8333, 0.8333, 0.4583], ["Si", 0.6667, 1.0, 0.4583], ["Si", 0.8333, 0.3333, 0.4583], ["Si", 0.0, 0.6667, 0.4583], ["Si", 0.0, 0.1667, 0.4583], ["C", 0.1667, 0.6667, 0.4454], ["C", 0.3333, 0.0, 0.4454], ["C", 0.1667, 0.1667, 0.4454], ["C", 0.3333, 0.5, 0.4454], ["C", 0.5, 0.8333, 0.4454], ["C", 0.5, 0.3333, 0.4454], ["C", 0.6667, 0.6667, 0.4454], ["C", 0.8333, 0.0, 0.4454], ["C", 0.6667, 0.1667, 0.4454], ["C", 0.8333, 0.5, 0.4454], ["C", 0.0, 0.8333, 0.4454], ["C", 0.0, 0.3333, 0.4454], ["Si", 0.1667, 0.6667, 0.4067], ["Si", 0.3333, 0.0, 0.4067], ["Si", 0.1667, 0.1667, 0.4067], ["Si", 0.3333, 0.5, 0.4067], ["Si", 0.5, 0.8333, 0.4067], ["Si", 0.5, 0.3333, 0.4067], ["Si", 0.6667, 0.6667, 0.4067], ["Si", 0.8333, 0.0, 0.4067], ["Si", 0.6667, 0.1667, 0.4067], ["Si", 0.8333, 0.5, 0.4067], ["Si", 0.0, 0.8333, 0.4067], ["Si", 0.0, 0.3333, 0.4067], ["C", 1.0, 0.5, 0.394], ["C", 0.1667, 0.8333, 0.394], ["C", 0.0, 0.0, 0.394], ["C", 0.1667, 0.3333, 0.394], ["C", 0.3333, 0.6667, 0.394], ["C", 0.3333, 0.1667, 0.394], ["C", 0.5, 0.5, 0.394], ["C", 0.6667, 0.8333, 0.394], ["C", 0.5, 1.0, 0.394], ["C", 0.6667, 0.3333, 0.394], ["C", 0.8333, 0.6667, 0.394], ["C", 0.8333, 0.1667, 0.394], ["Si", 1.0, 0.5, 0.3552], ["Si", 0.1667, 0.8333, 0.3552], ["Si", 0.0, 0.0, 0.3552], ["Si", 0.1667, 0.3333, 0.3552], ["Si", 0.3333, 0.6667, 0.3552], ["Si", 0.3333, 0.1667, 0.3552], ["Si", 0.5, 0.5, 0.3552], ["Si", 0.6667, 0.8333, 0.3552], ["Si", 0.5, 1.0, 0.3552], ["Si", 0.6667, 0.3333, 0.3552], ["Si", 0.8333, 0.6667, 0.3552], ["Si", 0.8333, 0.1667, 0.3552], ["C", 0.1667, 0.6667, 0.3422], ["C", 0.3333, 0.0, 0.3422], ["C", 0.1667, 0.1667, 0.3422], ["C", 0.3333, 0.5, 0.3422], ["C", 0.5, 0.8333, 0.3422], ["C", 0.5, 0.3333, 0.3422], ["C", 0.6667, 0.6667, 0.3422], ["C", 0.8333, 0.0, 0.3422], ["C", 0.6667, 0.1667, 0.3422], ["C", 0.8333, 0.5, 0.3422], ["C", 0.0, 0.8333, 0.3422], ["C", 0.0, 0.3333, 0.3422], ["H", 0.1667, 0.6667, 0.3203], ["H", 0.3333, 0.0, 0.3203], ["H", 0.1667, 0.1667, 0.3203], ["H", 0.3333, 0.5, 0.3203], ["H", 0.5, 0.8333, 0.3203], ["H", 0.5, 0.3333, 0.3203], ["H", 0.6667, 0.6667, 0.3203], ["H", 0.8333, 0.0, 0.3203], ["H", 0.6667, 0.1667, 0.3203], ["H", 0.8333, 0.5, 0.3203], ["H", 0.0, 0.8333, 0.3203], ["H", 0.0, 0.3333, 0.3203], ["Si", 0.0034, 0.5097, 0.9998], ["Si", 0.1801, 0.8411, 0.0005], ["Si", 0.002, 0.9975, 0.9961], ["Si", 0.169, 0.342, 0.9958], ["Si", 0.3347, 0.6733, 0.0003], ["Si", 0.3403, 0.1707, 0.0005], ["Si", 0.5013, 0.5, 0.9995], ["Si", 0.6645, 0.833, 0.9995], ["Si", 0.5035, 0.0006, 0.0051], ["Si", 0.668, 0.3313, 0.999], ["Si", 0.831, 0.6658, 0.9994], ["Si", 0.8351, 0.1647, 0.9973], ["C", 0.1696, 0.6711, 0.0139], ["C", 0.3386, 0.0061, 0.0149], ["C", 0.1686, 0.1697, 0.0103], ["C", 0.3352, 0.5034, 0.0119], ["C", 0.5019, 0.8339, 0.0145], ["C", 0.5046, 0.3358, 0.0131], ["C", 0.6668, 0.6677, 0.0127], ["C", 0.8357, 0.9997, 0.0114], ["C", 0.6728, 0.1691, 0.0129], ["C", 0.8317, 0.4999, 0.0125], ["C", 0.0038, 0.8329, 0.0113], ["C", 0.0001, 0.3361, 0.0109], ["Si", 0.1668, 0.667, 0.0519], ["Si", 0.3339, 0.0009, 0.0527], ["Si", 0.1664, 0.1674, 0.0501], ["Si", 0.333, 0.4999, 0.0508], ["Si", 0.5004, 0.8332, 0.0524], ["Si", 0.5009, 0.334, 0.0515], ["Si", 0.6667, 0.6669, 0.0513], ["Si", 0.8344, 0.0003, 0.0506], ["Si", 0.6681, 0.1673, 0.0517], ["Si", 0.8327, 0.4998, 0.0513], ["Si", 0.0005, 0.8334, 0.0507], ["Si", 0.0001, 0.3334, 0.0503], ["C", 0.1667, 0.5, 0.0644], ["C", 0.3333, 0.8333, 0.0644], ["C", 0.1667, 1.0, 0.0644], ["C", 0.3333, 0.3333, 0.0644], ["C", 0.5, 0.6667, 0.0644], ["C", 0.5, 0.1667, 0.0644], ["C", 0.6667, 0.5, 0.0644], ["C", 0.8333, 0.8333, 0.0644], ["C", 0.6667, 1.0, 0.0644], ["C", 0.8333, 0.3333, 0.0644], ["C", 0.0, 0.6667, 0.0644], ["C", 0.0, 0.1667, 0.0644], ["Si", 0.1667, 0.5, 0.1032], ["Si", 0.3333, 0.8333, 0.1032], ["Si", 0.1667, 1.0, 0.1032], ["Si", 0.3333, 0.3333, 0.1032], ["Si", 0.5, 0.6667, 0.1032], ["Si", 0.5, 0.1667, 0.1032], ["Si", 0.6667, 0.5, 0.1032], ["Si", 0.8333, 0.8333, 0.1032], ["Si", 0.6667, 1.0, 0.1032], ["Si", 0.8333, 0.3333, 0.1032], ["Si", 0.0, 0.6667, 0.1032], ["Si", 0.0, 0.1667, 0.1032], ["C", 0.1667, 0.6667, 0.1161], ["C", 0.3333, 0.0, 0.1161], ["C", 0.1667, 0.1667, 0.1161], ["C", 0.3333, 0.5, 0.1161], ["C", 0.5, 0.8333, 0.1161], ["C", 0.5, 0.3333, 0.1161], ["C", 0.6667, 0.6667, 0.1161], ["C", 0.8333, 0.0, 0.1161], ["C", 0.6667, 0.1667, 0.1161], ["C", 0.8333, 0.5, 0.1161], ["C", 0.0, 0.8333, 0.1161], ["C", 0.0, 0.3333, 0.1161], ["Si", 0.1667, 0.6667, 0.1548], ["Si", 0.3333, 0.0, 0.1548], ["Si", 0.1667, 0.1667, 0.1548], ["Si", 0.3333, 0.5, 0.1548], ["Si", 0.5, 0.8333, 0.1548], ["Si", 0.5, 0.3333, 0.1548], ["Si", 0.6667, 0.6667, 0.1548], ["Si", 0.8333, 0.0, 0.1548], ["Si", 0.6667, 0.1667, 0.1548], ["Si", 0.8333, 0.5, 0.1548], ["Si", 0.0, 0.8333, 0.1548], ["Si", 0.0, 0.3333, 0.1548], ["C", 1.0, 0.5, 0.1676], ["C", 0.1667, 0.8333, 0.1676], ["C", 0.0, 0.0, 0.1676], ["C", 0.1667, 0.3333, 0.1676], ["C", 0.3333, 0.6667, 0.1676], ["C", 0.3333, 0.1667, 0.1676], ["C", 0.5, 0.5, 0.1676], ["C", 0.6667, 0.8333, 0.1676], ["C", 0.5, 1.0, 0.1676], ["C", 0.6667, 0.3333, 0.1676], ["C", 0.8333, 0.6667, 0.1676], ["C", 0.8333, 0.1667, 0.1676], ["Si", 1.0, 0.5, 0.2064], ["Si", 0.1667, 0.8333, 0.2064], ["Si", 0.0, 0.0, 0.2064], ["Si", 0.1667, 0.3333, 0.2064], ["Si", 0.3333, 0.6667, 0.2064], ["Si", 0.3333, 0.1667, 0.2064], ["Si", 0.5, 0.5, 0.2064], ["Si", 0.6667, 0.8333, 0.2064], ["Si", 0.5, 1.0, 0.2064], ["Si", 0.6667, 0.3333, 0.2064], ["Si", 0.8333, 0.6667, 0.2064], ["Si", 0.8333, 0.1667, 0.2064], ["C", 0.1667, 0.6667, 0.2193], ["C", 0.3333, 0.0, 0.2193], ["C", 0.1667, 0.1667, 0.2193], ["C", 0.3333, 0.5, 0.2193], ["C", 0.5, 0.8333, 0.2193], ["C", 0.5, 0.3333, 0.2193], ["C", 0.6667, 0.6667, 0.2193], ["C", 0.8333, 0.0, 0.2193], ["C", 0.6667, 0.1667, 0.2193], ["C", 0.8333, 0.5, 0.2193], ["C", 0.0, 0.8333, 0.2193], ["C", 0.0, 0.3333, 0.2193], ["H", 0.1667, 0.6667, 0.2412], ["H", 0.3333, 0.0, 0.2412], ["H", 0.1667, 0.1667, 0.2412], ["H", 0.3333, 0.5, 0.2412], ["H", 0.5, 0.8333, 0.2412], ["H", 0.5, 0.3333, 0.2412], ["H", 0.6667, 0.6667, 0.2412], ["H", 0.8333, 0.0, 0.2412], ["H", 0.6667, 0.1667, 0.2412], ["H", 0.8333, 0.5, 0.2412], ["H", 0.0, 0.8333, 0.2412], ["H", 0.0, 0.3333, 0.2412], ["O", 0.8228, 0.1549, 0.9637], ["O", 0.5039, 0.4908, 0.9661], ["O", 0.8901, 0.2711, 0.7747], ["La", 0.3748, 0.8452, 0.629], ["La", 0.4612, 0.809, 0.755], ["La", 0.2042, 0.186, 0.9371], ["O", 0.8175, 0.6557, 0.9657], ["Y", 0.1327, 0.4634, 0.6244], ["O", 0.927, 0.885, 0.6604], ["O", 0.0093, 0.1845, 0.8988], ["O", 0.0, 0.5065, 0.5963], ["N", 0.6718, 0.0172, 0.665], ["O", 0.4307, 0.8164, 0.7069], ["Y", 0.8675, 0.9688, 0.8163], ["Y", 0.8436, 0.0362, 0.7527], ["O", 0.8984, 0.5434, 0.9124], ["La", 0.0906, 0.6493, 0.8778], ["O", 0.0072, 0.5391, 0.9671], ["La", 0.8072, 0.9396, 0.9337], ["O", 0.3381, 0.518, 0.8277], ["O", 0.2229, 0.8695, 0.968], ["N", 0.1919, 0.5431, 0.902], ["O", 0.6946, 0.3101, 0.6827], ["O", 0.964, 0.8379, 0.8337], ["La", 0.9781, 0.3741, 0.9355], ["O", 0.6872, 0.5079, 0.7852], ["Y", 0.6472, 0.1291, 0.7874], ["N", 0.718, 0.9112, 0.8546], ["N", 0.3033, 0.1271, 0.7096], ["O", 0.9547, 0.2819, 0.6467], ["O", 0.6145, 0.1172, 0.834], ["O", 0.6572, 0.4992, 0.8462], ["La", 0.4991, 0.843, 0.8322], ["O", 0.6652, 0.5716, 0.6634], ["O", 0.4416, 0.6852, 0.6559], ["La", 0.6777, 0.2182, 0.6291], ["O", 0.2399, 0.5797, 0.7433], ["La", 0.811, 0.1771, 0.8662], ["N", 0.0018, 0.1182, 0.7171], ["O", 0.3428, 0.2325, 0.7802], ["O", 0.0105, 0.0179, 0.7783], ["La", 0.6446, 0.8075, 0.6844], ["La", 0.4665, 0.3974, 0.8162], ["La", 0.8695, 0.5831, 0.8194], ["La", 0.8769, 0.2168, 0.6906], ["O", 0.6288, 0.6759, 0.9158], ["La", 0.2189, 0.3921, 0.8736], ["O", 0.3403, 0.7007, 0.9679], ["N", 0.9991, 0.9819, 0.9611], ["O", 0.3162, 0.8647, 0.8555], ["La", 0.8703, 0.0348, 0.6261], ["O", 0.6709, 0.8366, 0.5974], ["N", 0.0317, 0.0034, 0.5993], ["O", 0.2976, 0.0299, 0.9113], ["La", 0.2208, 0.0047, 0.7988], ["O", 0.6274, 0.1389, 0.9025], ["O", 0.6479, 0.3323, 0.594], ["O", 0.3634, 0.1686, 0.9671], ["N", 0.8957, 0.6556, 0.7214], ["La", 0.2475, 0.2624, 0.7398], ["O", 0.3175, 0.3722, 0.6459], ["La", 0.5631, 0.6119, 0.6233], ["O", 0.3634, 0.3666, 0.9039], ["La", 0.3916, 0.5879, 0.9361], ["La", 0.9967, 0.516, 0.7481], ["O", 0.4586, 0.4403, 0.5919], ["N", 0.9789, 0.4509, 0.8466], ["La", 0.8767, 0.5567, 0.6792], ["La", 0.2699, 0.5788, 0.6946], ["O", 0.0522, 0.6011, 0.7915], ["La", 0.5061, 0.0648, 0.7002], ["N", 0.6692, 0.9332, 0.7907], ["La", 0.7298, 0.7105, 0.8741], ["La", 0.6779, 0.5972, 0.7426], ["La", 0.4604, 0.3407, 0.6778], ["La", 0.0531, 0.9443, 0.7019], ["O", 0.6875, 0.8136, 0.7338], ["O", 0.8242, 0.1716, 0.595], ["O", 0.3356, 0.6499, 0.5972], ["La", 0.2854, 0.1946, 0.6137], ["O", 0.1338, 0.6572, 0.6511], ["O", 0.4322, 0.1431, 0.6457], ["O", 0.6437, 0.0731, 0.7383], ["O", 0.1569, 0.3221, 0.5946], ["O", 0.6421, 0.825, 0.9666], ["La", 0.0836, 0.4057, 0.81], ["La", 0.4731, 0.0565, 0.9446], ["O", 0.4062, 0.9574, 0.7837], ["O", 0.4376, 0.4758, 0.7158], ["La", 0.0318, 0.7717, 0.9395], ["O", 0.5175, 0.0171, 0.596], ["N", 0.172, 0.3592, 0.9608], ["La", 0.6643, 0.4819, 0.9338], ["N", 0.9464, 0.8525, 0.9001], ["O", 0.6607, 0.3127, 0.9653], ["O", 0.803, 0.6533, 0.5955], ["La", 0.0741, 0.0273, 0.8715], ["O", 0.3061, 0.1571, 0.8381], ["La", 0.0032, 0.7644, 0.6222], ["O", 0.0045, 0.1794, 0.837], ["O", 0.0171, 0.4639, 0.7014], ["N", 0.2058, 0.8526, 0.5979], ["La", 0.4408, 0.1024, 0.8711]]}, "structure_after_r2scan": {"lattice_angstrom": [[9.228, 5.328, 0.0], [-9.228, 5.328, 0.0], [0.0, 0.0, 48.803]], "sites_fractional": [["Si", 0.9987, 0.5006, 0.5631], ["Si", 0.1715, 0.8329, 0.5637], ["Si", 0.0042, 0.9953, 0.5647], ["Si", 0.1624, 0.3325, 0.5608], ["Si", 0.3327, 0.6633, 0.563], ["Si", 0.335, 0.1646, 0.5505], ["Si", 0.4894, 0.4885, 0.5596], ["Si", 0.6673, 0.8345, 0.5634], ["Si", 0.5053, 0.0031, 0.5626], ["Si", 0.664, 0.3308, 0.5613], ["Si", 0.8241, 0.6603, 0.5626], ["Si", 0.8317, 0.1675, 0.5621], ["C", 0.1676, 0.6655, 0.5496], ["C", 0.3356, 0.9979, 0.5484], ["C", 0.1661, 0.1648, 0.5486], ["C", 0.3291, 0.4978, 0.548], ["C", 0.4996, 0.8329, 0.5501], ["C", 0.5013, 0.3317, 0.5461], ["C", 0.6595, 0.6627, 0.5495], ["C", 0.8363, 0.9997, 0.5504], ["C", 0.6666, 0.1665, 0.5483], ["C", 0.8312, 0.4983, 0.5494], ["C", 0.9985, 0.8281, 0.5503], ["C", 0.9975, 0.3334, 0.5488], ["Si", 0.1663, 0.666, 0.5108], ["Si", 0.3338, 0.9982, 0.509], ["Si", 0.165, 0.1661, 0.5091], ["Si", 0.3322, 0.5007, 0.5098], ["Si", 0.5003, 0.8332, 0.5109], ["Si", 0.5015, 0.3341, 0.508], ["Si", 0.6653, 0.6667, 0.5105], ["Si", 0.8337, 0.9992, 0.5111], ["Si", 0.6672, 0.1665, 0.5101], ["Si", 0.8337, 0.4997, 0.5106], ["Si", 0.9988, 0.8314, 0.5111], ["Si", 0.9994, 0.3341, 0.5103], ["C", 0.1667, 0.5, 0.4971], ["C", 0.3333, 0.8333, 0.4971], ["C", 0.1667, 1.0, 0.4971], ["C", 0.3333, 0.3333, 0.4971], ["C", 0.5, 0.6667, 0.4971], ["C", 0.5, 0.1667, 0.4971], ["C", 0.6667, 0.5, 0.4971], ["C", 0.8333, 0.8333, 0.4971], ["C", 0.6667, 1.0, 0.4971], ["C", 0.8333, 0.3333, 0.4971], ["C", 0.0, 0.6667, 0.4971], ["C", 0.0, 0.1667, 0.4971], ["Si", 0.1667, 0.5, 0.4583], ["Si", 0.3333, 0.8333, 0.4583], ["Si", 0.1667, 1.0, 0.4583], ["Si", 0.3333, 0.3333, 0.4583], ["Si", 0.5, 0.6667, 0.4583], ["Si", 0.5, 0.1667, 0.4583], ["Si", 0.6667, 0.5, 0.4583], ["Si", 0.8333, 0.8333, 0.4583], ["Si", 0.6667, 1.0, 0.4583], ["Si", 0.8333, 0.3333, 0.4583], ["Si", 0.0, 0.6667, 0.4583], ["Si", 0.0, 0.1667, 0.4583], ["C", 0.1667, 0.6667, 0.4454], ["C", 0.3333, 0.0, 0.4454], ["C", 0.1667, 0.1667, 0.4454], ["C", 0.3333, 0.5, 0.4454], ["C", 0.5, 0.8333, 0.4454], ["C", 0.5, 0.3333, 0.4454], ["C", 0.6667, 0.6667, 0.4454], ["C", 0.8333, 0.0, 0.4454], ["C", 0.6667, 0.1667, 0.4454], ["C", 0.8333, 0.5, 0.4454], ["C", 0.0, 0.8333, 0.4454], ["C", 0.0, 0.3333, 0.4454], ["Si", 0.1667, 0.6667, 0.4067], ["Si", 0.3333, 0.0, 0.4067], ["Si", 0.1667, 0.1667, 0.4067], ["Si", 0.3333, 0.5, 0.4067], ["Si", 0.5, 0.8333, 0.4067], ["Si", 0.5, 0.3333, 0.4067], ["Si", 0.6667, 0.6667, 0.4067], ["Si", 0.8333, 0.0, 0.4067], ["Si", 0.6667, 0.1667, 0.4067], ["Si", 0.8333, 0.5, 0.4067], ["Si", 0.0, 0.8333, 0.4067], ["Si", 0.0, 0.3333, 0.4067], ["C", 1.0, 0.5, 0.394], ["C", 0.1667, 0.8333, 0.394], ["C", 0.0, 0.0, 0.394], ["C", 0.1667, 0.3333, 0.394], ["C", 0.3333, 0.6667, 0.394], ["C", 0.3333, 0.1667, 0.394], ["C", 0.5, 0.5, 0.394], ["C", 0.6667, 0.8333, 0.394], ["C", 0.5, 1.0, 0.394], ["C", 0.6667, 0.3333, 0.394], ["C", 0.8333, 0.6667, 0.394], ["C", 0.8333, 0.1667, 0.394], ["Si", 1.0, 0.5, 0.3552], ["Si", 0.1667, 0.8333, 0.3552], ["Si", 0.0, 0.0, 0.3552], ["Si", 0.1667, 0.3333, 0.3552], ["Si", 0.3333, 0.6667, 0.3552], ["Si", 0.3333, 0.1667, 0.3552], ["Si", 0.5, 0.5, 0.3552], ["Si", 0.6667, 0.8333, 0.3552], ["Si", 0.5, 1.0, 0.3552], ["Si", 0.6667, 0.3333, 0.3552], ["Si", 0.8333, 0.6667, 0.3552], ["Si", 0.8333, 0.1667, 0.3552], ["C", 0.1667, 0.6667, 0.3422], ["C", 0.3333, 0.0, 0.3422], ["C", 0.1667, 0.1667, 0.3422], ["C", 0.3333, 0.5, 0.3422], ["C", 0.5, 0.8333, 0.3422], ["C", 0.5, 0.3333, 0.3422], ["C", 0.6667, 0.6667, 0.3422], ["C", 0.8333, 0.0, 0.3422], ["C", 0.6667, 0.1667, 0.3422], ["C", 0.8333, 0.5, 0.3422], ["C", 0.0, 0.8333, 0.3422], ["C", 0.0, 0.3333, 0.3422], ["H", 0.1667, 0.6667, 0.3203], ["H", 0.3333, 0.0, 0.3203], ["H", 0.1667, 0.1667, 0.3203], ["H", 0.3333, 0.5, 0.3203], ["H", 0.5, 0.8333, 0.3203], ["H", 0.5, 0.3333, 0.3203], ["H", 0.6667, 0.6667, 0.3203], ["H", 0.8333, 0.0, 0.3203], ["H", 0.6667, 0.1667, 0.3203], ["H", 0.8333, 0.5, 0.3203], ["H", 0.0, 0.8333, 0.3203], ["H", 0.0, 0.3333, 0.3203], ["Si", 0.0014, 0.5086, 1.0], ["Si", 0.1727, 0.8368, 0.001], ["Si", 0.9984, 0.9955, 0.9965], ["Si", 0.1667, 0.3417, 0.9959], ["Si", 0.3329, 0.6757, 0.0003], ["Si", 0.3401, 0.1715, 0.0003], ["Si", 0.4992, 0.4997, 0.9996], ["Si", 0.6643, 0.833, 1.0], ["Si", 0.5025, 0.0007, 0.0103], ["Si", 0.6675, 0.3336, 0.9992], ["Si", 0.8283, 0.6639, 0.9995], ["Si", 0.8339, 0.1634, 0.9979], ["C", 0.1677, 0.6701, 0.0141], ["C", 0.3363, 0.0042, 0.0145], ["C", 0.1679, 0.1689, 0.0101], ["C", 0.3337, 0.5049, 0.0116], ["C", 0.5013, 0.8342, 0.0148], ["C", 0.5031, 0.3358, 0.0132], ["C", 0.665, 0.6672, 0.0127], ["C", 0.8344, 0.9994, 0.0119], ["C", 0.6701, 0.1683, 0.0127], ["C", 0.8312, 0.4998, 0.0129], ["C", 0.0003, 0.8318, 0.0117], ["C", 0.9983, 0.3354, 0.0111], ["Si", 0.166, 0.6662, 0.0519], ["Si", 0.3328, 0.0006, 0.0531], ["Si", 0.1664, 0.1677, 0.05], ["Si", 0.3326, 0.5002, 0.0506], ["Si", 0.5002, 0.8322, 0.0531], ["Si", 0.5007, 0.3346, 0.0515], ["Si", 0.6667, 0.6667, 0.0512], ["Si", 0.8347, 0.0001, 0.0507], ["Si", 0.6685, 0.168, 0.0524], ["Si", 0.8325, 0.5002, 0.0513], ["Si", 0.9993, 0.8324, 0.0508], ["Si", 0.0001, 0.3332, 0.0504], ["C", 0.1667, 0.5, 0.0644], ["C", 0.3333, 0.8333, 0.0644], ["C", 0.1667, 1.0, 0.0644], ["C", 0.3333, 0.3333, 0.0644], ["C", 0.5, 0.6667, 0.0644], ["C", 0.5, 0.1667, 0.0644], ["C", 0.6667, 0.5, 0.0644], ["C", 0.8333, 0.8333, 0.0644], ["C", 0.6667, 1.0, 0.0644], ["C", 0.8333, 0.3333, 0.0644], ["C", 0.0, 0.6667, 0.0644], ["C", 0.0, 0.1667, 0.0644], ["Si", 0.1667, 0.5, 0.1032], ["Si", 0.3333, 0.8333, 0.1032], ["Si", 0.1667, 1.0, 0.1032], ["Si", 0.3333, 0.3333, 0.1032], ["Si", 0.5, 0.6667, 0.1032], ["Si", 0.5, 0.1667, 0.1032], ["Si", 0.6667, 0.5, 0.1032], ["Si", 0.8333, 0.8333, 0.1032], ["Si", 0.6667, 1.0, 0.1032], ["Si", 0.8333, 0.3333, 0.1032], ["Si", 0.0, 0.6667, 0.1032], ["Si", 0.0, 0.1667, 0.1032], ["C", 0.1667, 0.6667, 0.1161], ["C", 0.3333, 0.0, 0.1161], ["C", 0.1667, 0.1667, 0.1161], ["C", 0.3333, 0.5, 0.1161], ["C", 0.5, 0.8333, 0.1161], ["C", 0.5, 0.3333, 0.1161], ["C", 0.6667, 0.6667, 0.1161], ["C", 0.8333, 0.0, 0.1161], ["C", 0.6667, 0.1667, 0.1161], ["C", 0.8333, 0.5, 0.1161], ["C", 0.0, 0.8333, 0.1161], ["C", 0.0, 0.3333, 0.1161], ["Si", 0.1667, 0.6667, 0.1548], ["Si", 0.3333, 0.0, 0.1548], ["Si", 0.1667, 0.1667, 0.1548], ["Si", 0.3333, 0.5, 0.1548], ["Si", 0.5, 0.8333, 0.1548], ["Si", 0.5, 0.3333, 0.1548], ["Si", 0.6667, 0.6667, 0.1548], ["Si", 0.8333, 0.0, 0.1548], ["Si", 0.6667, 0.1667, 0.1548], ["Si", 0.8333, 0.5, 0.1548], ["Si", 0.0, 0.8333, 0.1548], ["Si", 0.0, 0.3333, 0.1548], ["C", 1.0, 0.5, 0.1676], ["C", 0.1667, 0.8333, 0.1676], ["C", 0.0, 0.0, 0.1676], ["C", 0.1667, 0.3333, 0.1676], ["C", 0.3333, 0.6667, 0.1676], ["C", 0.3333, 0.1667, 0.1676], ["C", 0.5, 0.5, 0.1676], ["C", 0.6667, 0.8333, 0.1676], ["C", 0.5, 1.0, 0.1676], ["C", 0.6667, 0.3333, 0.1676], ["C", 0.8333, 0.6667, 0.1676], ["C", 0.8333, 0.1667, 0.1676], ["Si", 1.0, 0.5, 0.2064], ["Si", 0.1667, 0.8333, 0.2064], ["Si", 0.0, 0.0, 0.2064], ["Si", 0.1667, 0.3333, 0.2064], ["Si", 0.3333, 0.6667, 0.2064], ["Si", 0.3333, 0.1667, 0.2064], ["Si", 0.5, 0.5, 0.2064], ["Si", 0.6667, 0.8333, 0.2064], ["Si", 0.5, 1.0, 0.2064], ["Si", 0.6667, 0.3333, 0.2064], ["Si", 0.8333, 0.6667, 0.2064], ["Si", 0.8333, 0.1667, 0.2064], ["C", 0.1667, 0.6667, 0.2193], ["C", 0.3333, 0.0, 0.2193], ["C", 0.1667, 0.1667, 0.2193], ["C", 0.3333, 0.5, 0.2193], ["C", 0.5, 0.8333, 0.2193], ["C", 0.5, 0.3333, 0.2193], ["C", 0.6667, 0.6667, 0.2193], ["C", 0.8333, 0.0, 0.2193], ["C", 0.6667, 0.1667, 0.2193], ["C", 0.8333, 0.5, 0.2193], ["C", 0.0, 0.8333, 0.2193], ["C", 0.0, 0.3333, 0.2193], ["H", 0.1667, 0.6667, 0.2412], ["H", 0.3333, 0.0, 0.2412], ["H", 0.1667, 0.1667, 0.2412], ["H", 0.3333, 0.5, 0.2412], ["H", 0.5, 0.8333, 0.2412], ["H", 0.5, 0.3333, 0.2412], ["H", 0.6667, 0.6667, 0.2412], ["H", 0.8333, 0.0, 0.2412], ["H", 0.6667, 0.1667, 0.2412], ["H", 0.8333, 0.5, 0.2412], ["H", 0.0, 0.8333, 0.2412], ["H", 0.0, 0.3333, 0.2412], ["O", 0.8193, 0.1521, 0.9644], ["O", 0.4967, 0.4863, 0.9662], ["O", 0.8584, 0.2647, 0.7744], ["La", 0.3711, 0.8469, 0.6292], ["La", 0.4369, 0.8176, 0.7534], ["La", 0.1946, 0.1779, 0.9387], ["O", 0.8123, 0.6515, 0.9659], ["Y", 0.1376, 0.4587, 0.6236], ["O", 0.9153, 0.8749, 0.6598], ["O", 0.9801, 0.1741, 0.9011], ["O", 0.003, 0.5054, 0.5966], ["N", 0.6615, 0.0102, 0.662], ["O", 0.4099, 0.8233, 0.7039], ["Y", 0.8371, 0.9653, 0.8167], ["Y", 0.8191, 0.038, 0.7535], ["O", 0.8864, 0.5329, 0.9134], ["La", 0.0719, 0.6386, 0.8779], ["O", 0.0075, 0.538, 0.9673], ["La", 0.7994, 0.9401, 0.9341], ["O", 0.3018, 0.5005, 0.8281], ["O", 0.2091, 0.8656, 0.9686], ["N", 0.1808, 0.5364, 0.902], ["O", 0.6725, 0.3082, 0.6808], ["O", 0.9346, 0.8347, 0.8338], ["La", 0.9619, 0.3666, 0.9359], ["O", 0.6599, 0.5015, 0.7863], ["Y", 0.6163, 0.1305, 0.787], ["N", 0.6858, 0.9092, 0.8552], ["N", 0.2777, 0.1113, 0.7097], ["O", 0.9614, 0.2844, 0.6477], ["O", 0.5832, 0.1201, 0.8351], ["O", 0.6271, 0.4965, 0.8469], ["La", 0.466, 0.8522, 0.831], ["O", 0.6365, 0.5701, 0.6647], ["O", 0.4132, 0.6676, 0.6551], ["La", 0.6691, 0.2124, 0.6289], ["O", 0.2133, 0.6031, 0.741], ["La", 0.7801, 0.1717, 0.8668], ["N", 0.9771, 0.1127, 0.7171], ["O", 0.3259, 0.2133, 0.7816], ["O", 0.983, 0.018, 0.7791], ["La", 0.6187, 0.8014, 0.6842], ["La", 0.4376, 0.3879, 0.8167], ["La", 0.8409, 0.5779, 0.8207], ["La", 0.8596, 0.2131, 0.6894], ["O", 0.5958, 0.6537, 0.9154], ["La", 0.1971, 0.3782, 0.8737], ["O", 0.346, 0.7168, 0.9681], ["N", 0.9903, 0.9777, 0.9615], ["O", 0.2806, 0.8727, 0.8544], ["La", 0.8722, 0.0356, 0.626], ["O", 0.6712, 0.8374, 0.5973], ["N", 0.0346, 0.0051, 0.5993], ["O", 0.2736, 0.997, 0.9143], ["La", 0.1936, 0.9915, 0.8027], ["O", 0.5937, 0.1324, 0.9047], ["O", 0.6366, 0.325, 0.5939], ["O", 0.3635, 0.1649, 0.9671], ["N", 0.8615, 0.647, 0.7223], ["La", 0.2255, 0.241, 0.7412], ["O", 0.2989, 0.3517, 0.6437], ["La", 0.5561, 0.6161, 0.6223], ["O", 0.3339, 0.3183, 0.9004], ["La", 0.3732, 0.579, 0.9376], ["La", 0.9672, 0.5143, 0.7487], ["O", 0.4579, 0.4409, 0.5918], ["N", 0.9481, 0.4418, 0.8477], ["La", 0.8483, 0.5555, 0.6796], ["La", 0.2314, 0.5908, 0.6926], ["O", 0.0215, 0.5924, 0.7928], ["La", 0.4778, 0.066, 0.6981], ["N", 0.6464, 0.9395, 0.791], ["La", 0.6959, 0.7073, 0.874], ["La", 0.6466, 0.5943, 0.744], ["La", 0.4355, 0.3401, 0.678], ["La", 0.0242, 0.9343, 0.7025], ["O", 0.6577, 0.8146, 0.7341], ["O", 0.823, 0.1721, 0.5953], ["O", 0.3367, 0.6499, 0.597], ["La", 0.2877, 0.1895, 0.6119], ["O", 0.1275, 0.6647, 0.654], ["O", 0.4169, 0.1257, 0.6462], ["O", 0.6011, 0.0713, 0.7399], ["O", 0.1561, 0.3206, 0.594], ["O", 0.6373, 0.8268, 0.9673], ["La", 0.0509, 0.3968, 0.8109], ["La", 0.4462, 0.0251, 0.9447], ["O", 0.3767, 0.9413, 0.788], ["O", 0.4174, 0.4544, 0.719], ["La", 0.0216, 0.7692, 0.9387], ["O", 0.5141, 0.0152, 0.5959], ["N", 0.1671, 0.3574, 0.961], ["La", 0.6542, 0.4717, 0.9339], ["N", 0.9183, 0.8454, 0.9006], ["O", 0.6662, 0.3172, 0.9658], ["O", 0.8014, 0.6521, 0.596], ["La", 0.0428, 0.0198, 0.8718], ["O", 0.2741, 0.1562, 0.8398], ["La", 0.0021, 0.7655, 0.6223], ["O", 0.9727, 0.1721, 0.8383], ["O", 0.9809, 0.4573, 0.702], ["N", 0.203, 0.8516, 0.5979], ["La", 0.4093, 0.1063, 0.8736]]}, "definitions": "The barrier for holes is the channel's valence edge less the insulator's, and that for electrons is the insulator's conduction edge less the channel's. By our own rule, the glass's valence edge passes over one filled level for every 20 anions, which in oxides usually puts it 0.2 to 0.7 eV under the highest, and with nitrogen can put it further. Its conduction edge passes over up to as many empty levels that are spread over fewer than ten atoms.", "run_times": ["r²SCAN and HSE06 on the channel's crystal (8 atoms): 8 s on 16 vCPUs (Intel Xeon).", "melt, quench and vibrations of the glass with PET-MAD, 6 runs (92 atoms): 2,166 to 2,359 s each on 4 vCPUs (AMD EPYC).", "r²SCAN relaxation of the glass in the DFT code, 6 runs (92 atoms): 174 to 456 s each on 16 vCPUs (AMD EPYC).", "levels of the glass in the DFT code, once with HSE06 and twice with dielectric-dependent PBE0, 6 runs (92 atoms): 299 to 499 s each on 16 vCPUs (AMD EPYC, Intel Xeon).", "melt and quench of the insulator on the channel with PET-MAD, 10 runs (271 atoms): 643 to 1,939 s each on 16 vCPUs (AMD EPYC, Intel Xeon).", "r²SCAN relaxation of the stack in the DFT code, 10 runs (367 atoms): 339 to 830 s each on 16 vCPUs (AMD EPYC, Intel Xeon)."]}